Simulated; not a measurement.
{"formula": "Zr5V5Si6", "space_group": "Amm2", "property": "magnetic ground state among collinear orders", "method": {"name": "r²SCAN", "program": "dft", "known_error": "On metals of V to Ni other than oxides and halides in our tests, it told rightly whether a magnet has a net moment or is an antiferromagnet in 82 of 96, made strong magnets' net moments 14% too large on average, and gave moments to 13 of 22 that have no magnetic order. Its competing phases and elements may have used any of our builds. Put on one zero, their energies agreed within 0.13 meV per atom in nine of ten, but about one magnetic run in fifty ended in another state."}, "notes": ["The moments are spins alone, and a site's is that within a sphere whose radius is about 0.4 of its atom's shortest bond.", "A label such as Zr1 counts that element's sites, in the structure's order.", "The polarisation is averaged over about 0.1 eV.", "Moments that are too large can reverse the polarisation's sign, as they do in iron.", "In our tests r²SCAN made most magnetic metals' net moments too large, a few by over half. A weak moment can be several times too large, and even a large one may not be real."], "caution": "Some of these results are doubtful; see the notes after them.", "structure": {"cell": {"a": 5.105, "b": 12.942, "c": 7.713}, "sites": [["Zr", "2a", 0, 0, 0], ["Zr", "4d", 0, 0.1198, 0.3815], ["Zr", "4e", 0.5, 0.1227, 0.1381], ["V", "2b", 0.5, 0, 0.5311], ["V", "8f", 0.2507, 0.1679, 0.7621], ["Si", "2a", 0, 0, 0.6608], ["Si", "2b", 0.5, 0, 0.8519], ["Si", "4d", 0, 0.2031, 0.0589], ["Si", "4e", 0.5, 0.1952, 0.4658]], "relaxed_in": "r²SCAN", "starting_structure": "a calculated one from the Alexandria database"}, "values": {"magnetic_order": "ferromagnetic", "kind_of_order_is_decided_in_this_method": true, "net_moment_μB_per_formula_unit": 1.27, "magnetisation_T": 0.058, "site_moments_μB": {"Zr1": 0.08, "Zr2": -0.05, "V1": 1.31, "V2": -0.07}, "spin_polarisation_at_fermi_level_percent": 8, "list_of_orders": [{"order": "parallel spins", "energy_meV_per_magnetic_atom": 0}, {"order": "the ground state's order", "energy_meV_per_magnetic_atom": 5.1}, {"order": "spins opposed in none of the V2–V2 pairs at 2.54 Å, none at 2.56 Å, all of the V1–V2 pairs at 3.08 Å and none of the V1–V1 pairs at 5.10 Å", "energy_meV_per_magnetic_atom": 9.3}, {"order": "spins opposed in all of the V2–V2 pairs at 2.54 Å, half at 2.56 Å, half of the V1–V2 pairs at 3.08 Å and half of the V1–V1 pairs at 5.10 Å (0.2 to 1.3 μB on V)", "energy_meV_per_magnetic_atom": 9.4}]}, "ground_state": {"method": "r²SCAN", "program": "dft", "energy_above_hull_meV_per_atom": 90}, "notes_on_the_results": {"notes": ["By their coarse meshes of k-points, the list's energies can be several meV off.", "This is the lowest state found from eight collinear starts. The list's distances and energies, per magnetic atom, are from rougher runs with fewer k-points, on the structure relaxed from parallel spins. With the full k-points, and relaxed only where that promised a gain, the best other state of short period lies 6.9 meV per magnetic atom higher. An order that turns over less often, as with two layers up and two down, or unevenly, as with one spin in four, lies closer to parallel spins, at +5.5 meV per magnetic atom with the full k-points, but isn't counted as the best other state. The list leaves out further states, from +16.8 up. The atoms that count as magnetic here are 1/5 of the V."]}}